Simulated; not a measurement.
{"material": "Na(110) on Ta-ended TaN(10−12) (tungsten carbide structure)", "family": "metal films on conducting carbides and nitrides", "design": {"metal": "Na(110)", "substrate": "theta-TaN(10-12):Ta"}, "interface": "Na(110) on Ta-ended TaN(10−12) (tungsten carbide structure)", "metal_structure": "bcc", "model": "A clean film on a clean face, at 0 K. It is strained to a common cell with at least six of its atoms to a layer, and never to a smaller one or a multiple of that, even where the two lattices match, so it usually meets the face at many different sites. The work of adhesion is the work to part them, or twice the metal's surface energy if that is less. The contact angle follows from it by the Young–Dupré equation.", "method": "r²SCAN+rVV10 with PAW at 450 eV, in the DFT code. The learned potential PET-MAD searched for the face's reconstruction and the film's placing, and DFT relaxed the lowest that it found, with the ceramic's lower half held and the film's outer layers rigid. There is no dipole correction. Each material's crystal and surface energy, and an insulator's band edges, were calculated once beforehand, and aren't among this design's timed runs.", "check_against_measurements": {"summary": "The work of adhesion was compared with published wetting, mostly read at second hand (Samsonov 1980, Xiao 1996, Nicholas 1998, Frage 2002, and others). Nearly all is of liquid drops, whose works were divided by 0.78, the median ratio of the liquids' measured tensions to the calculated surface energies. Only six pairs on these crystals were scored, too few for a verdict. Changes between Ag, Cu, Co and Ni on TiN were 0.89 J/m² off, against 1.68 for predicting none. The one change of substrate was 2.7 J/m² off, against a single doubtful angle for Co on ZrN, so the least change is supported only for a change of metal. On TiN and TiC, Ag, Cu, Co and Sn came out 0.5 to 1.2 J/m² too high. Pairs that reacted in the laboratory or were disputed were left out, though some are allowed here, such as Co on TiC. The angle was not scored, and the height is unchecked. Those six are all on the rock salt structure. Two that were found later, Cu on Mo₂C and Ag on Ti₂SnC, were missed by 0.1 and 0.2 J/m². The second was calculated to wet fully, so its value is just twice silver's surface energy. The other structures are unchecked, as are films of Sb, Bi and compounds.", "properties": {"work of adhesion": {"bar": "missed, with an error in a change of 1.30 J/m² where at most 0.45 was allowed, on 4 independent changes where 8 were needed", "least_change_taken_as_resolved": "1.5 J/m²"}}}, "warnings": ["This face's ending names its highest atoms, or an ionic crystal's highest cation, which needn't make up its whole outer plane."], "work_of_adhesion_J_per_m2": 0.53, "work_to_part_J_per_m2": 1.4, "work_to_part_before_sides_relax_J_per_m2": 1.51, "work_to_part_by_PET_MAD_J_per_m2": 1.36, "given_back_as_sides_relax_J_per_m2": {"film": 0.07, "ceramic": 0.04}, "contact_angle_degrees": 0, "metal_surface_energy_J_per_m2": 0.26, "ceramic_surface_energy_mean_of_both_faces_J_per_m2": 3.75, "first_layer_above_highest_ceramic_atom_angstrom": 2.42, "first_layer_to_nearest_ceramic_atom": {"Na–N": {"least_angstrom": 2.85, "mean_angstrom": 3.69, "film_atoms": 8, "film_atoms_near_the_least": 2, "near_means_within_angstrom": 0.35}, "Na–Ta": {"least_angstrom": 3.11, "mean_angstrom": 3.26, "film_atoms": 8, "film_atoms_near_the_least": 8, "near_means_within_angstrom": 0.35}}, "in_the_top_angstrom_of_a_cell_of_the_bare_face": "1 Ta and 1 N", "area_angstrom2": 102.6, "film_principal_strains": [0.0397, -0.0156], "angle_as_laid_between_film_shortest_in_plane_bond_and_face_shortest_repeat_degrees": 36.8, "k_mesh": [4, 2, 1], "crystals": ["TaN is indexed in P-6m2, with a = 2.930 Å, c = 2.880 Å, as DFT relaxed it. It started from the Crystallography Open Database's entry 1538016, which PET-MAD relaxed first."], "structure_relaxed_by_PET_MAD": {"cell_angstrom": [[2.629, 5.237, 0.0], [-15.643, 7.855, 0.0], [0.0, 0.0, 30.734]], "elements": ["N", "N", "N", "N", "N", "N", "Ta", "Ta", "Ta", "Ta", "Ta", "Ta", "N", "N", "N", "N", "N", "N", "Ta", "Ta", "Ta", "Ta", "Ta", "Ta", "N", "N", "N", "N", "N", "N", "Ta", "Ta", "Ta", "Ta", "Ta", "Ta", "N", "N", "N", "N", "N", "N", "Ta", "Ta", "Ta", "Ta", "Ta", "Ta", "N", "N", "N", "N", "N", "N", "Ta", "Ta", "Ta", "Ta", "Ta", "Ta", "N", "N", "N", "N", "N", "N", "Ta", "Ta", "Ta", "Ta", "Ta", "Ta", "N", "N", "N", "N", "N", "N", "Ta", "Ta", "Ta", "Ta", "Ta", "Ta", "Na", "Na", "Na", "Na", "Na", "Na", "Na", "Na", "Na", "Na", "Na", "Na", "Na", "Na", "Na", "Na", "Na", "Na", "Na", "Na", "Na", "Na", "Na", "Na", "Na", "Na", "Na", "Na", "Na", "Na", "Na", "Na"], "positions_angstrom": [[-5.048, 4.174, 5.5], [-10.262, 6.792, 5.5], [0.167, 1.555, 5.5], [-3.733, 6.792, 5.5], [-8.947, 9.41, 5.5], [1.482, 4.174, 5.5], [-1.351, 0.678, 6.269], [-6.566, 3.297, 6.269], [-11.78, 5.915, 6.269], [-0.037, 3.297, 6.269], [-5.251, 5.915, 6.269], [-10.466, 8.533, 6.269], [-1.908, 4.236, 6.782], [-7.122, 6.854, 6.782], [-12.336, 9.473, 6.782], [-3.222, 1.618, 6.782], [-8.437, 4.236, 6.782], [-13.651, 6.854, 6.782], [-3.826, 3.561, 7.394], [-9.041, 6.179, 7.394], [-14.255, 8.797, 7.394], [-2.512, 6.179, 7.394], [-7.726, 8.797, 7.394], [-12.941, 11.416, 7.394], [-0.613, 1.947, 8.01], [-5.828, 4.566, 8.01], [-11.042, 7.184, 8.01], [0.702, 4.566, 8.01], [-4.513, 7.184, 8.01], [-9.728, 9.802, 8.01], [-2.552, 1.282, 8.775], [-7.767, 3.9, 8.775], [-12.982, 6.518, 8.775], [-1.238, 3.9, 8.775], [-6.452, 6.518, 8.775], [-11.667, 9.137, 8.775], [-3.176, 4.873, 9.154], [-8.39, 7.491, 9.154], [-13.605, 10.11, 9.154], [-4.491, 2.255, 9.154], [-9.705, 4.873, 9.154], [-14.92, 7.491, 9.154], [0.102, 1.589, 10.0], [-5.116, 4.209, 10.006], [-10.331, 6.828, 10.005], [1.412, 4.209, 10.006], [-3.798, 6.826, 9.999], [-9.013, 9.444, 10.0], [-1.852, 2.568, 10.453], [-7.068, 5.187, 10.462], [-12.282, 7.805, 10.463], [-0.538, 5.187, 10.465], [-5.75, 7.804, 10.454], [-10.968, 10.423, 10.449], [-3.802, 1.906, 11.285], [-9.015, 4.527, 11.282], [-14.231, 7.145, 11.28], [-2.486, 4.526, 11.285], [-7.703, 7.141, 11.282], [-12.918, 9.761, 11.28], [0.782, 2.888, 11.675], [-4.435, 5.504, 11.676], [-9.652, 8.121, 11.671], [-0.535, 0.266, 11.676], [-5.749, 2.887, 11.675], [-10.963, 5.508, 11.672], [-1.173, 2.227, 12.516], [-6.401, 4.852, 12.568], [-11.62, 7.471, 12.582], [0.131, 4.85, 12.576], [-5.072, 7.463, 12.521], [-10.292, 10.084, 12.514], [-3.059, 3.173, 12.907], [-8.294, 5.801, 12.898], [-13.508, 8.418, 12.892], [-1.765, 5.8, 12.895], [-6.957, 8.408, 12.909], [-12.177, 11.029, 12.898], [-5.06, 2.531, 13.704], [-10.281, 5.165, 13.693], [-15.474, 7.781, 13.702], [-3.738, 5.167, 13.704], [-8.967, 7.788, 13.692], [-14.164, 10.387, 13.702], [-14.611, 12.284, 16.392], [-14.88, 15.7, 15.464], [-18.224, 14.086, 16.732], [-18.831, 17.652, 16.217], [-21.598, 15.763, 15.454], [-23.13, 19.844, 16.582], [-26.356, 18.212, 15.54], [-11.226, 13.872, 16.599], [-12.366, 11.16, 19.228], [-13.156, 14.833, 19.34], [-16.29, 13.125, 19.53], [-16.896, 16.706, 19.257], [-20.331, 15.15, 19.344], [-20.858, 18.699, 19.294], [-24.126, 17.061, 19.113], [-24.822, 20.694, 19.529], [-14.356, 12.156, 22.257], [-14.997, 15.756, 22.257], [-18.267, 14.12, 22.257], [-18.908, 17.72, 22.257], [-22.178, 16.084, 22.257], [-22.819, 19.684, 22.257], [-26.089, 18.048, 22.257], [-11.086, 13.793, 22.257], [-12.401, 11.174, 25.234], [-13.042, 14.775, 25.234], [-16.312, 13.138, 25.234], [-16.953, 16.738, 25.234], [-20.223, 15.102, 25.234], [-20.864, 18.702, 25.234], [-24.134, 17.066, 25.234], [-24.774, 20.666, 25.234]]}, "structure_relaxed_by_DFT": {"cell_angstrom": [[2.629, 5.237, 0.0], [-15.643, 7.855, 0.0], [0.0, 0.0, 30.734]], "elements": ["N", "N", "N", "N", "N", "N", "Ta", "Ta", "Ta", "Ta", "Ta", "Ta", "N", "N", "N", "N", "N", "N", "Ta", "Ta", "Ta", "Ta", "Ta", "Ta", "N", "N", "N", "N", "N", "N", "Ta", "Ta", "Ta", "Ta", "Ta", "Ta", "N", "N", "N", "N", "N", "N", "Ta", "Ta", "Ta", "Ta", "Ta", "Ta", "N", "N", "N", "N", "N", "N", "Ta", "Ta", "Ta", "Ta", "Ta", "Ta", "N", "N", "N", "N", "N", "N", "Ta", "Ta", "Ta", "Ta", "Ta", "Ta", "N", "N", "N", "N", "N", "N", "Ta", "Ta", "Ta", "Ta", "Ta", "Ta", "Na", "Na", "Na", "Na", "Na", "Na", "Na", "Na", "Na", "Na", "Na", "Na", "Na", "Na", "Na", "Na", "Na", "Na", "Na", "Na", "Na", "Na", "Na", "Na", "Na", "Na", "Na", "Na", "Na", "Na", "Na", "Na"], "positions_angstrom": [[-5.048, 4.174, 5.5], [-10.262, 6.792, 5.5], [0.167, 1.555, 5.5], [-3.733, 6.792, 5.5], [-8.947, 9.41, 5.5], [1.482, 4.174, 5.5], [-1.351, 0.678, 6.269], [-6.566, 3.297, 6.269], [-11.78, 5.915, 6.269], [-0.037, 3.297, 6.269], [-5.251, 5.915, 6.269], [-10.466, 8.533, 6.269], [-1.908, 4.236, 6.782], [-7.122, 6.854, 6.782], [-12.336, 9.473, 6.782], [-3.222, 1.618, 6.782], [-8.437, 4.236, 6.782], [-13.651, 6.854, 6.782], [-3.826, 3.561, 7.394], [-9.041, 6.179, 7.394], [-14.255, 8.797, 7.394], [-2.512, 6.179, 7.394], [-7.726, 8.797, 7.394], [-12.941, 11.416, 7.394], [-0.613, 1.947, 8.01], [-5.828, 4.566, 8.01], [-11.042, 7.184, 8.01], [0.702, 4.566, 8.01], [-4.513, 7.184, 8.01], [-9.728, 9.802, 8.01], [-2.552, 1.282, 8.775], [-7.767, 3.9, 8.775], [-12.982, 6.518, 8.775], [-1.238, 3.9, 8.775], [-6.452, 6.518, 8.775], [-11.667, 9.137, 8.775], [-3.176, 4.873, 9.154], [-8.39, 7.491, 9.154], [-13.605, 10.11, 9.154], [-4.491, 2.255, 9.154], [-9.705, 4.873, 9.154], [-14.92, 7.491, 9.154], [0.099, 1.59, 10.0], [-5.117, 4.209, 10.006], [-10.332, 6.827, 10.004], [1.412, 4.209, 10.006], [-3.801, 6.826, 10.002], [-9.015, 9.444, 10.0], [-1.844, 2.565, 10.444], [-7.06, 5.184, 10.453], [-12.272, 7.801, 10.452], [-0.529, 5.184, 10.455], [-5.744, 7.802, 10.447], [-10.959, 10.42, 10.441], [-3.794, 1.905, 11.258], [-9.01, 4.524, 11.259], [-14.224, 7.142, 11.254], [-2.48, 4.523, 11.258], [-7.696, 7.142, 11.259], [-12.91, 9.76, 11.254], [0.784, 2.888, 11.688], [-4.433, 5.501, 11.689], [-9.647, 8.121, 11.683], [-0.533, 0.265, 11.688], [-5.746, 2.888, 11.689], [-10.96, 5.506, 11.683], [-1.17, 2.227, 12.534], [-6.402, 4.854, 12.569], [-11.614, 7.471, 12.575], [0.131, 4.852, 12.577], [-5.072, 7.464, 12.542], [-10.291, 10.085, 12.532], [-3.099, 3.196, 12.874], [-8.341, 5.827, 12.852], [-13.547, 8.441, 12.85], [-1.805, 5.824, 12.85], [-7.001, 8.433, 12.88], [-12.221, 11.054, 12.857], [-5.059, 2.528, 13.688], [-10.278, 5.169, 13.683], [-15.471, 7.779, 13.686], [-3.734, 5.166, 13.688], [-8.967, 7.78, 13.682], [-14.164, 10.383, 13.686], [-14.688, 12.303, 16.307], [-14.921, 15.694, 15.531], [-18.28, 14.104, 16.701], [-19.005, 17.742, 16.032], [-21.694, 15.816, 15.529], [-23.166, 19.844, 16.564], [-26.318, 18.153, 15.612], [-11.179, 13.824, 16.564], [-12.39, 11.165, 19.124], [-13.185, 14.844, 19.269], [-16.305, 13.132, 19.491], [-16.919, 16.715, 19.077], [-20.333, 15.154, 19.35], [-20.856, 18.695, 19.232], [-24.142, 17.065, 18.863], [-24.824, 20.69, 19.525], [-14.368, 12.162, 22.26], [-15.008, 15.762, 22.26], [-18.278, 14.126, 22.26], [-18.919, 17.726, 22.26], [-22.189, 16.089, 22.26], [-22.83, 19.69, 22.26], [-26.1, 18.053, 22.26], [-11.098, 13.798, 22.26], [-12.412, 11.18, 25.236], [-13.053, 14.78, 25.236], [-16.323, 13.144, 25.236], [-16.964, 16.744, 25.236], [-20.234, 15.108, 25.236], [-20.875, 18.708, 25.236], [-24.145, 17.071, 25.236], [-24.786, 20.671, 25.236]]}, "work_of_adhesion_is_capped": "The calculated work to part is larger than the metal's own work of cohesion, so the work of adhesion is the latter. The work to part is the interface's, and a margin of under about 0.1 J/m² doesn't settle which would break first.", "run_times": ["search of a film's placings with PET-MAD (116 atoms): 62 s on 16 vCPUs (Intel Xeon).", "r²SCAN+rVV10 relaxation of a slab, 5 runs (32 to 116 atoms): 26 to 455 s each on 16 vCPUs (AMD EPYC, Intel Xeon)."]}